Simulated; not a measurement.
{"formula": "HfZr5Ru6", "space_group": "Immm", "property": "electric field gradients and quadrupole couplings", "method": {"name": "r²SCAN", "program": "dft", "known_error": "In our tests on 74 crystals, 83 quadrupole couplings of various elements lay typically 10% from the measured ones, and within 25% four times in five, though small ones can be far off."}, "notes": ["Spin–orbit coupling is left out, which can move the gradients at and beside Hf. In our tests it moved some heavy elements' by next to nothing, and Bi's in Bi₂Se₃ by over half."], "caution": "Some of these results are doubtful; see the notes after them.", "values": {"sites": null}, "structure": {"cell": {"a": 4.602, "b": 6.513, "c": 13.81}, "sites": [["Hf", "2a", 0, 0, 0], ["Zr", "2d", 0.5, 0, 0.5], ["Zr", "4i", 0, 0, 0.3331], ["Zr", "4j", 0.5, 0, 0.1658], ["Ru", "4h", 0, 0.2511, 0.5], ["Ru", "8l", 0, 0.2494, 0.1662]], "relaxed_in": "r²SCAN", "starting_structure": "a guess, made by putting other elements into another crystal's structure, and relaxing or resizing it with learned potentials"}, "ground_state": {"method": "r²SCAN", "program": "dft", "energy_above_hull_meV_per_atom": 1, "magnetic_order": "none"}, "notes_on_the_results": {"notes": ["The gradients are for atoms at rest. Vzz is the tensor's principal value of largest size, in 10²¹ V/m², and η its asymmetry. C_Q is the size of eQVzz/h, for ¹⁷⁷Hf, which has spin 7/2 and Q = +3370 mb (Stone, IAEA, INDC(NDS)-0833, 2021). A site's number counts its element's sites in the structure's order. None is given as a value, since a gradient at Hf didn't settle.", "The gradient at Hf didn't settle, since its Vzz of about +0.35 changes by 0.29 on a coarser mesh of k-points.", "Vzz at other sites: Zr1 −0.17, Zr2 −0.06, Zr3 +0.06, Ru1 −0.69, Ru2 −0.58. Vzz at Zr is unsure, since it changes much with the k-points.", "At another element's site that isn't called unsure, a coarser mesh of k-points may change the gradient by up to a quarter, or by 0.04 × 10²¹ V/m² where it is small."]}, "run_times": {"this_property": ["r²SCAN single point with electric field gradients, 2 runs (12 atoms): 10 s (480 k-points) and 13 s (960 k-points) on 16 vCPUs (AMD EPYC)."]}}